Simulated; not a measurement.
{"material": "HfO2 with Sn on 6.25% of the cation sites, as a (111) film at 0% biaxial strain", "series": ["HfO2 with 2 X on cation sites, in a cell of 32 formula units, as a (111) film at 0% strain: the element X changes", "Fluorite oxides with 2 Sn on cation sites, in a cell of 32 formula units, as a (111) film at 0% strain: the host changes", "HfO2 with 2 Sn on cation sites, in a cell of 32 formula units, as a (111) film: the strain changes"], "method": "Plane-wave PAW DFT in our DFT code, with static nuclei, in a neutral periodic cell of 32 formula units, Hf30Sn2O64. Structures were searched with the learned potential PET-MAD, which also proposed the steps, and relaxed on r²SCAN+rVV10's forces at the k-point (¼, ¼, ¼). Values in r²SCAN, PBEsol and LDA are each relaxed again in that functional, on its own lattice, and HSE06's are single points on the r²SCAN+rVV10 structures. Energies, gaps and charges are taken on four k-points that include Γ, after a search for lower electronic states, which also tries spin in the main method, and in the others if the gap is narrow. A gap is between the last filled and the first empty level there, a defect's included. The smooth cutoff is centred at 570 eV, or 510 eV in HSE06. The film is a bulk cell with no surfaces, whose plane is held at this strain from the same composition's stress-free polar phase (positive is tensile). It can stretch and shear out of that plane. The polar phase's long axis is a, its polar and spacer layers alternate along b, and its polar axis is c. Space groups are those of the pure oxides. The starting state was tested for a plateau by relaxing its atoms further, towards 0.001 eV/Å, and then its cell if they moved, and any fall of over 0.5 meV per formula unit was kept. The reversed states and any minimum on a route weren't tested so. The cations are in one fixed quasi-random arrangement. Coordinations are Hoppe's effective ones, with their weighted bond lengths. The dopants' and vacancies' sites aren't searched again in the reversed state, so it can differ in energy. Uniform reversal is a climbing elastic band on which the rows of anions along c are held in step, as is the ions' net shift along a and b. The atoms are otherwise free. A barrier is its top over the starting state. That top wasn't tested for a second unstable direction, so a lower way may lie beside it. The polarisation is half the charge that a reversal moves along c, by Berry phases. Those phases, and the images' and the reversed state's energies, are at (¼, ¼, ¼). The steepest slope is the field along c at which the band's own path would run downhill throughout. Nothing is relaxed in a field, so it only estimates the intrinsic coercive field. Real films switch by nuclei and moving walls, at lower fields. The free path holds no atoms, and its barrier depends on the cell's size. It was searched with PET-MAD, on which its way between the saddles rests. The other methods have only the saddle that is highest in the main one.", "known_errors": ["The checks against measurements give mean differences, for r²SCAN+rVV10 unless another method is named. Our marks were set beforehand. A value's is in brackets, and changes between compositions or stresses have to be within 50% of their size, with 80% going the right way.", "The polarisation by the tetragonal route, against spontaneous ones inferred from Y-doped HfO2 films: 12% off on 3 values (mark 20%). This met our marks.", "That polarisation, against √3 times the remanent one of (111) HfO2 films with Ce, Y or Zr: 2.1 times as large on 5 values (mark 20%); the changes are 46% off; 2 of 2 go the right way. This missed our marks. A remanent value counts only the part of a film that is polar and switches.", "The steepest slope of a uniform reversal's energy against its polarisation, on the route where it's least, against the coercive fields along c of (111) HfO2 films with Ce, Y or Zr: 7.7 times as large on 5 values (mark 50%). This missed our marks. Films switch by nuclei and moving walls.", "Barriers have no measured values. Other dopants weren't checked, nor the effects of vacancies or strain.", "VASP's r²SCAN+rVV10 differs by 4% on 22 barriers (of 74 meV per formula unit on average).", "In undoped crystals, on 24 barriers (of 106 meV per formula unit on average), the differences from the RPA are 5% for r²SCAN+rVV10, 7% for r²SCAN, 5% for PBEsol, 9% for LDA and 12% for HSE06.", "The free path is searched twice, the second time harder, and the lower sound one is kept. ", "Our DFT code warns that the Berry phases' mesh is coarse, but 2×2×4 k-points changed 15 polarisations by 0.3% at most.", "Another quasi-random arrangement of the dopants changed 48 uniform barriers by 11% on average, and 37 meV per formula unit at most."], "starting_state": {"r²SCAN+rVV10": {"a_b_c_A": [5.237, 5.013, 5.043], "volume_per_cation_site_A3": 33.1, "by_element": {"Sn": {"coordination": 6.6, "bond_A": 2.116, "bader_charge_e": 2.6}, "Hf": {"coordination": 6.8, "bond_A": 2.131, "bader_charge_e": 2.73}, "O": {"coordination": 3.4, "bond_A": 2.129, "bader_charge_e": -1.36}}, "mean_anion_shifts_from_fluorite_A": {"tetragonal_along_a": 0.354, "polar_along_c": 0.281, "antipolar_along_c": 0.287}, "mean_stress_in_the_plane_GPa": -0.2}, "gap_eV": {"r²SCAN+rVV10": 4.47, "HSE06": 5.58}}, "uniform_reversal": {"by the tetragonal structure": {"motion": "The threefold oxygens go back through their fluorite sites, and the same layers end polar.", "barrier_meV_per_formula_unit": {"r²SCAN+rVV10": 82.5, "r²SCAN": 79.0, "PBEsol": 75.8, "LDA": 76.8, "HSE06": 73.5}, "polarisation_uC_per_cm2": {"r²SCAN+rVV10": 52.5, "r²SCAN": 50.2, "PBEsol": 52.9, "LDA": 55.6}, "steepest_slope_as_a_field_there_and_back_MV_per_cm": {"r²SCAN+rVV10": [21.0, 20.4], "r²SCAN": [21.0, 19.9], "PBEsol": [20.8, 19.6], "LDA": [20.3, 19.7]}, "reversed_state's_energy_meV_per_formula_unit": {"r²SCAN+rVV10": 0.6, "r²SCAN": 0.7, "PBEsol": 0.6, "LDA": 0.6}, "r²SCAN+rVV10": {"tetragonal_minimum": "yes", "polarisation_normal_to_the_film_uC_per_cm2": 30.6, "anions'_mean_travel_against_the_cations_A": 0.561, "effective_charge_of_an_anion_over_that_travel_e": -1.94, "images": {"charge_switched_uC_per_cm2": [0.0, 6.6, 13.3, 21.3, 31.9, 40.2, 50.3, 62.4, 72.3, 82.9, 91.0, 98.1, 105.1], "energy_meV_per_formula_unit": [0.0, 11.6, 39.1, 68.6, 81.3, 77.6, 72.9, 78.2, 82.7, 70.1, 41.0, 12.8, 0.6], "largest_force_left_eV_per_A": 0.03}}, "top": {"r²SCAN+rVV10": {"a_b_c_A": [5.228, 5.046, 5.058], "angles_deg": [89.5, 89.9, 89.7], "volume_per_cation_site_A3": 33.36, "by_element": {"Sn": {"coordination": 5.4, "bond_A": 2.057, "bader_charge_e": 2.59}, "Hf": {"coordination": 6.3, "bond_A": 2.121, "bader_charge_e": 2.74}, "O": {"coordination": 3.1, "bond_A": 2.117, "bader_charge_e": -1.36}}, "mean_anion_shifts_from_fluorite_A": {"tetragonal_along_a": 0.312, "polar_along_c": -0.099, "antipolar_along_c": -0.076}, "mean_stress_in_the_plane_GPa": -0.1}, "gap_eV": {"r²SCAN+rVV10": 4.75, "HSE06": 5.87}}}, "with the layers changing roles": {"motion": "The spacer layers turn polar as the polar ones turn into spacers. Halfway is the Pbcn structure, or the tetragonal one where the antipolar shift vanishes.", "barrier_meV_per_formula_unit": {"r²SCAN+rVV10": 75.0, "r²SCAN": 49.8, "PBEsol": 69.9, "HSE06": 40.1}, "HSE06_along_the_band": {"about": "The r²SCAN+rVV10 top is image 5, where the start is 0. HSE06 was run on each inner image whose r²SCAN+rVV10 energy over the start is positive and exceeds 80% of HSE06's at that top, and its highest counts as its top. Its own path wasn't relaxed.", "energy_by_image_meV_per_formula_unit": {"2": 24.0, "3": 38.2, "4": 40.1, "5": 37.0, "6": 35.7, "7": 37.1, "8": 40.0, "9": 38.1, "10": 24.1}}, "polarisation_uC_per_cm2": {"r²SCAN+rVV10": 52.6, "r²SCAN": 50.2, "PBEsol": 52.9, "LDA": 55.7}, "steepest_slope_as_a_field_there_and_back_MV_per_cm": {"r²SCAN+rVV10": [14.1, 14.1], "r²SCAN": [10.8, 10.8], "PBEsol": [13.5, 13.5], "LDA": [17.1, 17.0]}, "reversed_state's_energy_meV_per_formula_unit": {"r²SCAN+rVV10": 0.0, "r²SCAN": 0.0, "PBEsol": 0.0, "LDA": 0.0}, "antipolar_shift_near_halfway_A": {"r²SCAN+rVV10": 0.29, "r²SCAN": 0.31, "PBEsol": 0.28, "LDA": 0.25}, "r²SCAN+rVV10": {"polarisation_normal_to_the_film_uC_per_cm2": 30.6, "anions'_mean_travel_against_the_cations_A": 0.561, "effective_charge_of_an_anion_over_that_travel_e": -1.93, "images": {"charge_switched_uC_per_cm2": [0.0, 8.7, 18.6, 28.7, 38.2, 46.0, 53.1, 59.6, 67.2, 76.5, 86.6, 96.4, 105.1], "energy_meV_per_formula_unit": [0.0, 12.9, 41.0, 64.4, 74.1, 75.3, 75.2, 75.3, 74.0, 64.5, 41.1, 13.1, 0.0], "largest_force_left_eV_per_A": 0.03}}, "top": {"r²SCAN+rVV10": {"a_b_c_A": [5.457, 4.968, 5.138], "angles_deg": [89.5, 86.6, 88.0], "volume_per_cation_site_A3": 34.74, "by_element": {"Sn": {"coordination": 5.8, "bond_A": 2.06, "bader_charge_e": 2.61}, "Hf": {"coordination": 5.9, "bond_A": 2.087, "bader_charge_e": 2.73}, "O": {"coordination": 3.0, "bond_A": 2.088, "bader_charge_e": -1.36}}, "mean_anion_shifts_from_fluorite_A": {"tetragonal_along_a": 0.455, "polar_along_c": 0.038, "antipolar_along_c": 0.283}, "mean_stress_in_the_plane_GPa": -2.4}, "gap_eV": {"r²SCAN+rVV10": 4.94, "HSE06": 6.07}}}, "across the cation planes": {"motion": "The threefold oxygens go on through a plane of cations, by the Pbcm structure. That moves charge the opposite way to the other two routes.", "barrier_meV_per_formula_unit": {"r²SCAN+rVV10": 169.6, "r²SCAN": 183.4, "PBEsol": 171.4, "LDA": 169.1, "HSE06": 197.6}, "polarisation_uC_per_cm2": {"r²SCAN+rVV10": 69.6, "r²SCAN": 71.2, "PBEsol": 69.2, "LDA": 68.6}, "steepest_slope_as_a_field_there_and_back_MV_per_cm": {"r²SCAN+rVV10": [17.2, 17.5], "r²SCAN": [17.9, 18.2], "PBEsol": [17.5, 17.8], "LDA": [18.0, 18.6]}, "reversed_state's_energy_meV_per_formula_unit": {"r²SCAN+rVV10": 0.1, "r²SCAN": 0.1, "PBEsol": 0.2, "LDA": 0.2}, "r²SCAN+rVV10": {"polarisation_normal_to_the_film_uC_per_cm2": 40.6, "anions'_mean_travel_against_the_cations_A": 0.701, "effective_charge_of_an_anion_over_that_travel_e": -2.05, "images": {"charge_switched_uC_per_cm2": [0.0, 7.6, 18.6, 33.6, 50.9, 69.7, 88.8, 106.2, 120.9, 131.6, 139.2], "energy_meV_per_formula_unit": [0.0, 10.2, 44.1, 96.9, 147.7, 169.4, 147.3, 95.5, 42.6, 0.1], "largest_force_left_eV_per_A": 0.04}}, "top": {"r²SCAN+rVV10": {"a_b_c_A": [5.267, 4.973, 4.967], "angles_deg": [91.4, 90.5, 90.1], "volume_per_cation_site_A3": 32.51, "by_element": {"Sn": {"coordination": 5.9, "bond_A": 2.082, "bader_charge_e": 2.58}, "Hf": {"bond_A": 2.116, "bader_charge_e": 2.72}, "O": {"coordination": 3.1, "bond_A": 2.1, "bader_charge_e": -1.36}}, "mean_anion_shifts_from_fluorite_A": {"tetragonal_along_a": 0.366, "polar_along_c": 0.622, "antipolar_along_c": 0.621}, "mean_stress_in_the_plane_GPa": 1.7}, "gap_eV": {"r²SCAN+rVV10": 4.45, "HSE06": 5.44}}}}, "easiest_uniform_route": {"r²SCAN+rVV10": "with the layers changing roles", "r²SCAN": "with the layers changing roles", "PBEsol": "with the layers changing roles", "LDA": "by the tetragonal structure", "HSE06": "with the layers changing roles"}, "lowest_free_path_found": {"search": "PET-MAD relaxed 14 paths, towards 3 reversed states. The one that was kept, by its r²SCAN+rVV10 top, began as the route across the cation planes, taken by single rows of oxygen. It has 7 high summits in PET-MAD, of which r²SCAN+rVV10 refined 1.", "barrier_meV_per_formula_unit": {"r²SCAN+rVV10": 55.3, "PBEsol": 51.7, "LDA": 54.8}, "PET-MAD": {"deepest_well_on_the_way_under_both_polar_states_meV_per_formula_unit": 10}, "r²SCAN+rVV10": {"barrier_eV_per_cell": 1.77, "barrier_over_the_lowest_uniform_one": 0.74, "rows_of_oxygen_at_the_top": {"under a fifth of the way": 4, "on their way": 4, "over four fifths of the way": 0}}, "top": {"r²SCAN+rVV10": {"a_b_c_A": [5.196, 5.046, 5.102], "angles_deg": [89.0, 89.8, 90.1], "volume_per_cation_site_A3": 33.44, "by_element": {"Sn": {"coordination": 6.6, "bond_A": 2.124, "bader_charge_e": 2.6}, "Hf": {"coordination": 6.7, "bond_A": 2.133, "bader_charge_e": 2.73}, "O": {"coordination": 3.4, "bond_A": 2.129, "bader_charge_e": -1.36}}, "mean_anion_shifts_from_fluorite_A": {"tetragonal_along_a": 0.333, "polar_along_c": 0.42, "antipolar_along_c": 0.425}, "mean_stress_in_the_plane_GPa": 3.3}, "gap_eV": {"r²SCAN+rVV10": 4.46, "HSE06": 5.55}}}, "changes": {"from": "HfO2 with Sn on 6.25% of the cation sites, stress-free", "the barrier to uniform reversal by the tetragonal structure, in meV per formula unit": {"r²SCAN+rVV10": -0.5, "r²SCAN": -2.6, "PBEsol": -0.1, "LDA": 1.4, "HSE06": -3.1, "methods_agree_on_the_sign": "too close to tell"}, "the barrier to uniform reversal with the layers changing roles, in meV per formula unit": {"r²SCAN+rVV10": 5.3, "PBEsol": 0.9, "HSE06": 14.3, "methods_agree_on_the_sign": "no"}, "the barrier to uniform reversal across the cation planes, in meV per formula unit": {"r²SCAN+rVV10": 3.3, "r²SCAN": 2.7, "PBEsol": 2.8, "LDA": 4.9, "HSE06": -0.1, "methods_agree_on_the_sign": "too close to tell"}, "the barrier on the lowest free path found, in meV per formula unit": {"r²SCAN+rVV10": -5.5, "PBEsol": -8.1, "LDA": -4.3, "methods_agree_on_the_sign": "yes"}, "the polarisation that reverses by the tetragonal structure, in μC/cm²": {"r²SCAN+rVV10": -0.2, "r²SCAN": -0.1, "PBEsol": 0.0, "LDA": 0.0, "methods_agree_on_the_sign": "too close to tell"}, "the polarisation that reverses across the cation planes, in μC/cm²": {"r²SCAN+rVV10": 0.2, "r²SCAN": 0.0, "PBEsol": 0.0, "LDA": 0.0, "methods_agree_on_the_sign": "too close to tell"}}, "r²SCAN+rVV10_structure_at_the_top_with_the_layers_changing_roles": {"cell_A": [[10.911, -0.106, 0.175], [0.442, 9.925, 0.175], [0.442, -0.106, 10.266]], "fractional_positions": {"Sn": "0.0301 0.9934 0.0178; 0.2193 0.5064 0.2672", "Hf": "0.0188 0.9887 0.5216; 0.9776 0.2379 0.2582; 0.9781 0.2415 0.7578; 0.0241 0.4909 0.0168; 0.0163 0.4896 0.5238; 0.9771 0.7402 0.2575; 0.9774 0.7456 0.7615; 0.2272 0.0117 0.2652; 0.2313 0.0125 0.7595; 0.2727 0.2601 0.0240; 0.2724 0.2555 0.5250; 0.2303 0.5152 0.7600; 0.2737 0.7572 0.0262; 0.2728 0.7518 0.5194; 0.5197 0.9925 0.0201; 0.5205 0.9889 0.5191; 0.4788 0.2437 0.2599; 0.4779 0.2413 0.7584; 0.5223 0.4914 0.0197; 0.5220 0.4908 0.5195; 0.4810 0.7402 0.2569; 0.4765 0.7415 0.7597; 0.7280 0.0116 0.2614; 0.7269 0.0125 0.7624; 0.7723 0.2555 0.0218; 0.7719 0.2564 0.5237; 0.7300 0.5102 0.2619; 0.7289 0.5150 0.7619; 0.7714 0.7586 0.0248; 0.7725 0.7564 0.5222", "O": "0.1514 0.1275 0.1185; 0.0742 0.1103 0.3682; 0.1498 0.1288 0.6189; 0.0756 0.1127 0.8646; 0.0933 0.3796 0.1707; 0.1786 0.3916 0.4258; 0.0916 0.3838 0.6730; 0.1827 0.3956 0.9197; 0.1559 0.6245 0.1192; 0.0736 0.6106 0.3683; 0.1501 0.6285 0.6166; 0.0768 0.6147 0.8662; 0.0910 0.8808 0.1706; 0.1795 0.8919 0.4227; 0.0903 0.8851 0.6746; 0.1829 0.8947 0.9212; 0.4035 0.1290 0.1185; 0.3255 0.1386 0.3654; 0.4000 0.1183 0.6217; 0.3249 0.1405 0.8665; 0.3419 0.3779 0.1716; 0.4314 0.3527 0.4264; 0.3403 0.3662 0.6724; 0.4321 0.3549 0.9237; 0.4123 0.6329 0.1113; 0.3272 0.6326 0.3614; 0.3998 0.6180 0.6229; 0.3262 0.6389 0.8680; 0.3419 0.8720 0.1723; 0.4305 0.8510 0.4241; 0.3388 0.8645 0.6691; 0.4297 0.8585 0.9213; 0.6515 0.1285 0.1182; 0.5742 0.1114 0.3664; 0.6491 0.1285 0.6183; 0.5752 0.1137 0.8678; 0.5926 0.3830 0.1720; 0.6801 0.3923 0.4211; 0.5928 0.3832 0.6723; 0.6832 0.3960 0.9219; 0.6541 0.6274 0.1196; 0.5775 0.6120 0.3672; 0.6504 0.6288 0.6174; 0.5766 0.6136 0.8664; 0.5913 0.8835 0.1707; 0.6796 0.8936 0.4220; 0.5905 0.8830 0.6727; 0.6796 0.8951 0.9221; 0.9032 0.1144 0.1175; 0.8252 0.1378 0.3656; 0.9018 0.1242 0.6183; 0.8239 0.1423 0.8619; 0.8407 0.3629 0.1722; 0.9310 0.3531 0.4223; 0.8433 0.3725 0.6678; 0.9323 0.3542 0.9243; 0.9044 0.6200 0.1177; 0.8273 0.6350 0.3673; 0.9016 0.6255 0.6215; 0.8263 0.6423 0.8654; 0.8351 0.8609 0.1777; 0.9305 0.8540 0.4218; 0.8417 0.8719 0.6674; 0.9300 0.8595 0.9269"}}, "run_times": ["tighter r²SCAN+rVV10 relaxations of the phases in our DFT code, 6 runs (96 atoms): 77 to 194 s each on 8 vCPUs (AMD EPYC 9755, Intel Xeon).", "one route's r²SCAN+rVV10 relaxations and elastic bands in our DFT code, with starts and steps from PET-MAD, 3 runs (96 atoms): 750 to 1,843 s each on 8 vCPUs (AMD EPYC 9755).", "a search for paths with PET-MAD, and its r²SCAN+rVV10 saddles in our DFT code, 2 runs (96 atoms): 1,219 to 1,729 s each on 16 vCPUs (AMD EPYC 9755).", "r²SCAN+rVV10 single points in our DFT code, with a search for lower electronic states and Bader charges (96 atoms): 3,198 s on 8 vCPUs (AMD EPYC 9755).", "the phases, bands and saddle relaxed again in r²SCAN, in our DFT code, with steps from PET-MAD (96 atoms): 2,795 s on 8 vCPUs (AMD EPYC 9755).", "tighter r²SCAN relaxations of the phases in our DFT code (96 atoms): 428 s on 8 vCPUs (AMD EPYC 9755).", "r²SCAN single points in our DFT code, with a search for lower electronic states (96 atoms): 1,032 s on 8 vCPUs (AMD EPYC 9755).", "the phases, bands and saddle relaxed again in PBEsol, in our DFT code, with steps from PET-MAD (96 atoms): 1,546 s on 8 vCPUs (AMD EPYC 9755).", "tighter PBEsol relaxations of the phases in our DFT code (96 atoms): 290 s on 8 vCPUs (AMD EPYC 9755).", "PBEsol single points in our DFT code, with a search for lower electronic states (96 atoms): 284 s on 8 vCPUs (AMD EPYC 9755).", "the phases, bands and saddle relaxed again in LDA, in our DFT code, with steps from PET-MAD (96 atoms): 2,104 s on 8 vCPUs (AMD EPYC 9755).", "tighter LDA relaxations of the phases in our DFT code (96 atoms): 277 s on 8 vCPUs (AMD EPYC 9755).", "LDA single points in our DFT code, with a search for lower electronic states (96 atoms): 255 s on 8 vCPUs (AMD EPYC 9755).", "HSE06 single points in our DFT code, with a search for lower electronic states, 2 runs (96 atoms): 77 to 83 s each on one H100.", "r²SCAN+rVV10 single points in our DFT code, with a search for lower electronic states and Berry phases (96 atoms): 2,769 s on 8 vCPUs (AMD EPYC 9755).", "r²SCAN single points in our DFT code, with a search for lower electronic states and Berry phases (96 atoms): 2,861 s on 8 vCPUs (AMD EPYC 9755).", "PBEsol single points in our DFT code, with a search for lower electronic states and Berry phases (96 atoms): 899 s on 8 vCPUs (AMD EPYC 9755).", "LDA single points in our DFT code, with a search for lower electronic states and Berry phases (96 atoms): 731 s on 8 vCPUs (AMD EPYC 9755)."]}